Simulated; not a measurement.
{"formula": "AcOsAl4Si2", "space_group": "P4/mmm", "property": "electric field gradients and quadrupole couplings", "method": {"name": "r²SCAN", "program": "dft", "known_error": "These runs use's own PAW data, which differ from the ground state's."}, "notes": ["The gradients are for atoms at rest. Vzz is the tensor's principal value of largest size. A coupling is the size of eQVzz/h, for the isotope's tabulated quadrupole moment Q (Stone, IAEA, INDC(NDS)-0833, 2021).", "Spin–orbit coupling is left out, which can move the gradients at and beside Os. In our tests it moved some heavy elements' by next to nothing, and Bi's in Bi₂Se₃ by over half.", "We haven't compared a gradient at Ac and Os with measurement, so the known error doesn't cover it."], "caution": "Some of these results are doubtful; see the notes after them.", "values": {"sites": {"Ac": {"Vzz_1e21_V_per_m2": 14.6, "asymmetry": 0.0}, "Os": {"Vzz_1e21_V_per_m2": -3.75, "asymmetry": 0.0, "Vzz_axis": "along c", "isotope": "189Os", "quadrupole_coupling_size_MHz": 78.0, "highest_NQR_line_MHz": 39.0}, "Al": {"Vzz_1e21_V_per_m2": 3.41, "asymmetry": 0.9, "isotope": "27Al", "quadrupole_coupling_size_MHz": 12.1, "highest_NQR_line_MHz": 3.25}, "Si": {"Vzz_1e21_V_per_m2": 1.64, "asymmetry": 0.0}}}, "structure": {"cell": {"a": 4.28, "c": 8.295}, "sites": [["Ac", "1a", 0, 0, 0], ["Os", "1b", 0, 0, 0.5], ["Al", "4i", 0, 0.5, 0.3384], ["Si", "2h", 0.5, 0.5, 0.1433]], "relaxed_in": "r²SCAN", "starting_structure": "a guess, made by putting other elements into another crystal's structure, and relaxing or resizing it with learned potentials"}, "ground_state": {"method": "r²SCAN", "program": "dft", "energy_above_hull_meV_per_atom": 6, "magnetic_order": "none"}, "notes_on_the_results": {"notes": ["At Os, a coarser mesh of k-points changes the gradient by 12%.", "By Löwdin's projections in the DFT code, Os's d orbitals hold 7.53 electrons, and dxy + dx²−y² − (dxz + dyz)/2 − dz² is +0.08, with z along the axis of Vzz. These counts move charge from anions to cations, so they compare only between sites with like neighbours, and to about 0.03 electron. A positive imbalance makes Vzz more positive, but uneven p orbitals, which aren't counted, often outweigh it.", "At Ac, Al and Si, a coarser mesh of k-points may change the gradient by up to a quarter, or by 0.04 × 10²¹ V/m² where it is small.", "Where the asymmetry is near 1, Vzz's sign and axis say little."]}, "run_times": {"this_property": ["r²SCAN single point with electric field gradients (8 atoms, 2,560 k-points): 63 s on 4 vCPUs (Intel Xeon).", "r²SCAN single point with electric field gradients on a coarser k-mesh as a check (8 atoms, 1,210 k-points): 23 s on 4 vCPUs (Intel Xeon).", "r²SCAN single point (8 atoms, 576 k-points): 9 s on 4 vCPUs (AMD EPYC).", "Together these used 6.3 vCPU-minutes."]}}